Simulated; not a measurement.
{"formula": "Ca2UH8", "space_group": "Immm", "property": "lattice thermal conductivity", "of": {"temperature_K": 600}, "method": {"name": "the phonons' Boltzmann equation with three-phonon, four-phonon and isotope scattering but none by spins, and wave-like tunnelling between branches, on forces from r²SCAN", "program": "The DFT code, phono3py 4.13 and FourPhonon 1.3, with our own scripts for the force constants", "known_error": "Our test against measurement left out runs that failed such a check."}, "notes": ["The crystal is taken as perfectly ordered, and any mixing of its elements on one kind of site, as in a solid solution, would usually lower the conductivity, and greatly if their masses differ widely.", "Wavevectors q are in the reciprocal axes of the conventional cell.", "The vibrations are calculated without spin–orbit coupling, which can shift them with such heavy atoms.", "The remaining notes are on the crystal's structure and ground state.", "A partly filled 5f shell has several states in r²SCAN, and a calculation can end in one that is up to 0.1 eV per atom above the lowest, with another gap and another ranking of the magnetic orders.", "The ground state's moments on uranium are the spins alone, without the orbital moments that spin–orbit coupling brings. The real moments on uranium, and their order, may be quite different, or they may vanish.", "r²SCAN puts the filled 5f levels of uranium too high and the empty ones too low, so the real gap may be much wider than r²SCAN's.", "With spin–orbit coupling a gap in r²SCAN is usually too narrow, so it needn't be nearer the real one than the gap without.", "r²SCAN can choose the wrong magnetic order, or give one to a crystal that really has none."], "caution": "Some of these results are doubtful; see the notes after them.", "values": {"conductivity_W_per_m_K": null}, "structure": {"cell": {"a": 3.569, "b": 5.565, "c": 11.068}, "sites": [["Ca", "4i", 0, 0, 0.3218], ["U", "2a", 0, 0, 0], ["H", "4h", 0, 0.2344, 0.5], ["H", "4j", 0.5, 0, 0.1368], ["H", "8l", 0, 0.2585, 0.152]], "relaxed_in": "r²SCAN", "starting_structure": "a calculated one from the Alexandria database"}, "ground_state": {"method": "r²SCAN", "program": "dft", "energy_above_hull_meV_per_atom": 0, "magnetic_order": "antiferromagnetic"}, "notes_on_the_results": {"notes": ["The conductivity isn't settled, since the fitted force constants miss the cubic forces by 32.4%, where the limit is 25%. That is a failure of the fit, which in a magnet or a metal can come of the electrons changing their state as the atoms move.", "The solution itself came to 5.97 W/(m K), as a mean over directions. That and the figures below may be far off, and count as no values. The force constants were fitted to the forces in 32 randomly displaced supercells, with Born charges found by perturbation theory with PBEsol+U, on the crystal as relaxed in that, with a U of 4 eV on uranium.", "By direction, the solution came to 8.75 W/(m K) along a, 4.92 along b and 4.24 along c.", "The forces are those of the antiferromagnetic state that was calculated, at 0 K. Its spins then have less symmetry than the crystal, so the fit averages the force constants over their domains, and misses the harmonic forces by 4.6%. Heat that the spins carry is left out, and so is their scattering of phonons. That scattering would lower the lattice's part, above all where the spins are disordered. In our test at 300 K, MnF₂, MnO and MnTe, and NiO and Fe₂O₃ with a U, came out at 0.7 to 1.4 times their measured conductivities, but Cr₂O₃ at 3.4 times.", "The heat capacity is 3.13 MJ/(m³ K). In displacements as large as classical thermal motion's, the cubic forces are 26% of the harmonic ones. The strongest bonds set that figure, which says little of a loosely held atom. Over all the modes, most of which carry little heat, the phonons' widths are on average 5.9% of their frequencies. Four-phonon collisions make 9% of the scattering of those that carry the heat.", "Half of the heat is carried by phonons below 70 cm⁻¹, and nine tenths below 216, in a spectrum that reaches 1348 and whose widest gap runs from 257 to 516. Half is carried by free paths of over 21 nm, in modes that hold 1.4% of the heat capacity. Half is carried by phonons that are faster than 2.8 km/s, and half by those that live longer than 7.4 ps. These medians follow whichever modes still carry the heat, so more scattering can raise them. Those figures are of the mean over directions. In the worst one, half of the heat is carried by modes that hold 0.29% of the heat capacity, and the carriers' velocities have a median component that way of 2.1 km/s, and their lifetimes a median of 11 ps. In the best, those are 1.7%, 2.4 km/s and 5.4 ps.", "By frequency, in steps of 100 cm⁻¹ from zero, the shares of the heat are 69, 19, 6, 0, 0, 0 and 1%, with 4% above 700. By branch, counted from the lowest at each wavevector, the first 6 carry 31, 24, 19, 2, 3 and 5%, and the other 27 together 15%.", "These are the 8 modes with the largest shares of the heat on this mesh of 1,170 wavevectors, each with its number of equivalent wavevectors, its frequency, speed and lifetime, and their joint share: branch 1 at q = (0, 1/9, 1/5), ×4, 26 cm⁻¹, 2.9 km/s, 82 ps, 2.5%; branch 3 at q = (0, 1/9, 0), ×2, 31 cm⁻¹, 4.5 km/s, 50 ps, 2.3%; branch 3 at q = (0, 0, 1/5), ×2, 32 cm⁻¹, 5.2 km/s, 34 ps, 1.8%; branch 1 at q = (1/13, 1/9, 1/5), ×8, 32 cm⁻¹, 2.9 km/s, 31 ps, 1.8%; branch 1 at q = (0, 0, 1/5), ×2, 14 cm⁻¹, 2.3 km/s, 160 ps, 1.6%; branch 2 at q = (1/13, 0, 1/5), ×4, 35 cm⁻¹, 4.0 km/s, 25 ps, 1.6%; branch 3 at q = (1/13, 0, 1/5), ×4, 45 cm⁻¹, 4.9 km/s, 15 ps, 1.4%; branch 2 at q = (1/13, 0, 0), ×2, 27 cm⁻¹, 3.7 km/s, 39 ps, 1.4%. The modes nearest Γ also stand for the longer waves that the mesh misses, so their shares, and those of the lowest frequencies, depend on the mesh.", "It would be 9% higher without four-phonon scattering, 1% higher with one isotope of each element, and 1% lower by relaxation times, which treat every collision as resisting the flow. Tunnelling between modes gives 11% of it, or 0.66 W/(m K), which is left out of the shares of the heat above. Our own correction for the longest sound waves, which phono3py's mesh samples poorly, gives 9% of the conductivity. In grains of 100 nm, whose walls scatter every phonon, it is 4.58 W/(m K), or 77% as much. That includes 0.66 W/(m K) of tunnelling, which was calculated again with the walls' scattering added to the modes' widths. Of the heat in those grains, tunnelling aside, half is carried below 85 cm⁻¹ and nine tenths below 231, and the lowest three branches carry 67%. With tunnelling, the conductivity within such a grain is 7.14 W/(m K) along a, 3.63 along b and 2.96 along c. Tunnelling isn't calculated again for the mean values without four-phonon scattering and with one isotope of each element, but is held at 0.66 W/(m K).", "By the fitted force constants, the lowest optical mode at Γ is 146 cm⁻¹, moving the atoms mostly along a, with 73% of its kinetic energy on Ca and 26% on U; and the lowest mode of the waves that double the cell, at the zone-boundary point q = (0, 0, 1), is 50 cm⁻¹, moving the atoms mostly along a, with 87% of its kinetic energy on U and 12% on Ca. A mode can be low because its atoms are heavy, so these shares needn't show which atom is held most loosely.", "At 600 K its phonons are strongly damped. Heat then also shifts their frequencies, which is left out, and can change the value by a third or more. Hydrogen's zero-point motion is large, and its effect on the force constants is left out. In our test, r²SCAN gave LiH 1.5 times its measured conductivity, and NaH 3 times a pressed pellet's.", "Its stability wasn't tested further by a spectrum from frozen waves.", "The remaining notes are on the crystal's structure and ground state.", "In its magnetic order, a distortion shifts atoms by up to 0.03 Å, which is averaged out in the structure that is given."]}, "run_times": {"this_property": ["Drawing of randomly displaced supercells: 5 s on 4 vCPUs (AMD EPYC).", "r²SCAN single point, 36 runs (spin-polarised): from 48 s (132 atoms, 2×2×2 k-mesh) to 15 min (220 atoms, 12 k-points) on 16 vCPUs, summing to 4.3 h.", "PBEsol+U single point, 4 runs (44 atoms, spin-polarised): from 16 s to 61 s (both of those: 24 k-points) on 16 vCPUs (Intel Xeon), summing to 2.5 min.", "PBEsol+U search for the lowest filling of the orbitals (44 atoms, 8 k-points, spin-polarised, light settings): 5.5 min on 4 vCPUs (Intel Xeon).", "PBEsol+U relaxation (44 atoms, 24 k-points, spin-polarised, 7 steps): 86 s on 16 vCPUs (Intel Xeon).", "PBEsol+U single point with band energies, 4 runs (44 atoms, 96 k-points, spin-polarised): from 16 s (bands at 15 k-points) to 92 s (bands at 91 k-points) on 16 vCPUs, summing to 4.0 min.", "PBEsol+U DFPT permittivity and Born charges with their ground state (44 atoms, 60 k-points, 288-point k-mesh for the field's response in a reduced basis, spin-polarised): 11 min on 32 vCPUs (Intel Xeon).", "phono3py and FourPhonon, phonon Boltzmann transport with three-phonon scattering and randomly sampled four-phonon processes, after a fit of force constants to given forces (11 atoms, 1,170 three-phonon q-points): 6.7 min on 16 vCPUs (AMD EPYC).", "Together these used 79 vCPU-hours."]}}